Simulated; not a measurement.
{"formula": "CaYAlO4", "space_group": "I4mm", "property": "dielectric response", "method": {"name": "r²SCAN perturbation theory, at 0 K", "program": "dft", "known_error": "In our tests against measurements, in r²SCAN, electronic permittivities of main-group and closed-shell compounds were typically 4% too high (65 crystals), and static ones from 20 to 40 were 16% off (20, mostly measured at room temperature)."}, "notes": ["The indices and the reflectance, at normal incidence, hold well below the gap and above the vibrations, and the polarisability is by Clausius and Mossotti's relation. A single permittivity is a mean over directions, and the single index and the reflectance follow from the mean electronic permittivity. The principal indices are listed lowest first, and the birefringence is their spread.", "Tensors have x along a and y in the plane of a and b, and a Born tensor is that of the atom at its site's listed position, with a row for each direction of the field. An element's sites are numbered in the structure's order.", "The listed frequencies are harmonic, at Γ and transverse, with each degenerate set given once. Stability away from Γ wasn't calculated.", "The static permittivity is for a cell that keeps its shape, so it leaves out any part from a piezoelectric strain.", "The remaining notes are on the crystal's structure and ground state.", "The gap in r²SCAN is typically 20 to 30% too narrow, by our tests."], "values": {"static_permittivity": 23.8, "electronic_permittivity": 3.82, "ionic_permittivity": 19.9, "refractive_index": 1.95, "principal_refractive_indices": [1.943, 1.943, 1.974], "birefringence": 0.032, "reflectance_below_the_gap": 0.104, "electronic_polarisability_Å3_per_formula_unit": 9.03, "static_permittivity_tensor": [[27.8, 0, 0], [0, 27.8, 0], [0, 0, 15.7]], "electronic_permittivity_tensor": [[3.77, 0, 0], [0, 3.77, 0], [0, 0, 3.9]], "born_charges_e": [{"site": "Ca", "mean": 2.46, "tensor": [[2.31, 0, 0], [0, 2.31, 0], [0, 0, 2.76]]}, {"site": "Y", "mean": 3.71, "tensor": [[3.67, 0, 0], [0, 3.67, 0], [0, 0, 3.81]]}, {"site": "Al", "mean": 2.94, "tensor": [[2.86, 0, 0], [0, 2.86, 0], [0, 0, 3.09]]}, {"site": "O1", "mean": -2.31, "tensor": [[-1.92, 0, 0], [0, -1.92, 0], [0, 0, -3.1]]}, {"site": "O2", "mean": -2.33, "tensor": [[-2.35, 0, 0], [0, -2.35, 0], [0, 0, -2.3]]}, {"site": "O3", "mean": -2.23, "tensor": [[-2.4, 0, 0], [0, -2.17, 0], [0, 0, -2.13]]}], "infrared_active_frequencies_cm-1": [128, 181, 285, 303, 312, 332, 366, 472, 552, 616, 810], "permittivity_that_each_adds": [6.75, 7.87, 1.38, 0.06, 0.01, 0.02, 2.5, 1.09, 0.03, 0.02, 0.22], "other_optical_frequencies_cm-1": [341], "highest_polar_longitudinal_frequency_cm-1": 867}, "measured": ["Measured on CaYAlO4 (I4/mmm): refractive index 1.929 (at 589 nm, greatest principal value).", "Measured on CaYAlO4 (I4/mmm): refractive index 1.9077 (at 589 nm, middle principal value).", "Measured on CaYAlO4 (I4/mmm): static permittivity 18.9 (ceramic, microwave frequency (GHz)).", "Measured on CaYAlO4 (phase not stated): static permittivity 20 (77 K, at 5 GHz).", "Measured on CaYAlO4 (I4/mmm): static permittivity 18.9 (microwave dielectric ceramic)."], "structure": {"cell": {"a": 3.639, "c": 11.803}, "sites": [["Ca", "2a", 0, 0, 0], ["Y", "2a", 0, 0, 0.2847], ["Al", "2a", 0, 0, 0.6378], ["O", "2a", 0, 0, 0.4735], ["O", "2a", 0, 0, 0.8108], ["O", "4b", 0, 0.5, 0.1487]], "relaxed_in": "r²SCAN", "starting_structure": "a calculated one from the Materials Project"}, "ground_state": {"method": "r²SCAN", "program": "dft", "energy_above_hull_meV_per_atom": 16, "magnetic_order": "none"}, "notes_on_the_results": {"notes": ["Of the 19.9 that the ions add to the mean permittivity, 7.87 comes from the vibration at 181 cm⁻¹ (kinetic energy 60% Ca and 38% O), 6.75 from that at 128 cm⁻¹ (53% Y, 27% O and 17% Ca) and 2.50 from that at 366 cm⁻¹ (56% Al and 41% O). The polar vibrations' mean frequency, weighted by what each adds and taken over inverse squares, is 170 cm⁻¹.", "The lowest optical vibration's kinetic energy is 53% Y, 27% O and 17% Ca, and the highest one's 81% O and 19% Al."]}, "run_times": {"this_property": ["r²SCAN DFPT Γ-point phonons, permittivity and Born charges with their ground state (7 atoms, 147 k-points, further k-points of its own for the field's response): 22 s on 4 vCPUs (AMD EPYC)."]}}